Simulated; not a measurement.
{"formula": "La3NiInS7", "space_group": "P6_3", "property": "surface energy and band edges", "of": {"face": "(1 0 -1 1)", "terminations": ["InS, with half a plane of S at 0.28 Å, half a plane of S at 0.37 Å and La at 0.67 Å beneath it as cut", "half a plane of S, with half a plane of S at 0.17 Å and Ni at 0.74 Å beneath it as cut"]}, "method": {"name": "r²SCAN on a slab", "program": "dft"}, "notes": ["The cut isn't flat, but goes round some atoms.", "The cut breaks 7.3 La–S (2.89 to 3.13 Å), 2.7 Ni–S (2.46 to 2.56 Å) and 1.8 In–S (2.41 Å) bonds per nm², for the two new faces together.", "The slab's two sides differ, so its energy and stress are their means, and any pair of numbers is in the order of the terminations.", "The slab is bare and stoichiometric. A learned potential (PET-OMat) chose its cut.", "The remaining notes are on the crystal's structure and ground state.", "r²SCAN can choose the wrong magnetic order, or give one to a crystal that really has none."], "caution": "Some of these results are doubtful; see the notes after them.", "structure": {"cell": {"a": 10.111, "c": 6.391}, "sites": [["La", "6c", 0.1541, 0.3734, 0], ["Ni", "2a", 0, 0, 0.3247], ["In", "2b", "1/3", "2/3", 0.4296], ["S", "2b", "1/3", "2/3", 0.806], ["S", "6c", 0.0809, 0.5642, 0.2648], ["S", "6c", 0.0939, 0.2203, 0.5874]], "relaxed_in": "r²SCAN", "starting_structure": "a measured one from the Crystallography Open Database", "slab": {"atoms": 72, "thickness_A": 15.5, "surface_cell": {"a": 10.11, "b": 11.96, "gamma": 65.0}}}, "values": {"mean_surface_energy_J_per_m2": null, "ionisation_energy_eV": null, "electron_affinity_eV": null}, "ground_state": {"method": "r²SCAN", "program": "dft", "energy_above_hull_meV_per_atom": 8, "magnetic_order": "antiferromagnetic"}, "notes_on_the_results": {"notes": ["Those differ slightly, which adds to the error of any difference between the runs, and can by itself fail a check.", "As cut, the slab has an electric field inside, from a polar cut or from charge that passes between its sides, and it wasn't relaxed. Another termination of this face needn't have one. Such a field tilts a slab's levels, and makes its energy depend on its thickness. So its figures are unreliable, and none is given as a value.", "The remaining notes are on the crystal's structure and ground state.", "Without a U, the gap in r²SCAN of a compound with moments on an open d shell can be several times too narrow."], "on_the_method": {"known_error": "None applies, since it gives no value."}}, "run_times": {"this_property": ["The learned potential PET-OMat, first guess at the structure, which DFT may not use (24 atoms): 8 s on 4 vCPUs (AMD EPYC).", "The learned potential PET-OMat, screening and relaxations of candidate slabs, 4 runs (at most 96 atoms): from 90 s (1 face) to 8.1 min (13 faces) on 16 vCPUs (AMD EPYC), summing to 16 min.", "r²SCAN relaxation in a fixed cell, 5 runs (spin-polarised, cell with vacuum): from 83 s (48 atoms, 6 k-points, 5 steps) to 2.9 min (72 atoms, 16 k-points, 5 steps) on 16 vCPUs (AMD EPYC), summing to 11 min.", "r²SCAN single point, 19 runs (spin-polarised): from 25 s (24 atoms, 28 k-points) to 16 min (72 atoms, 30 k-points, cell with vacuum) on 16 vCPUs (AMD EPYC), summing to 64 min.", "r²SCAN single point, 3 runs (24 atoms, spin-polarised): from 31 s (16 k-points) to 72 s (24 k-points) on 4 vCPUs (AMD EPYC), summing to 2.7 min.", "r²SCAN single point with band energies, 3 runs (72 atoms, spin-polarised, cell with vacuum): from 3.4 min (8 k-points, bands at 17 k-points) to 4.0 min (36 k-points, bands at 6 k-points) on 16 vCPUs (AMD EPYC), summing to 11 min.", "r²SCAN single point with band energies (24 atoms, 16 k-points, bands at 1 k-point, spin-polarised): 41 s on 4 vCPUs (AMD EPYC).", "HSE06 single point with band energies (24 atoms, 16 k-points, bands at 2 k-points, spin-polarised): 2.3 min on 16 vCPUs (AMD EPYC).", "HSE06 single point, 3 runs (48 atoms, 4 k-points, spin-polarised, cell with vacuum): 3.0 to 12 min each on 16 vCPUs (AMD EPYC), summing to 19 min.", "r²SCAN single point, 2 runs (72 atoms, spin-polarised, cell with vacuum): 3.9 min (4 k-points) and 23 min (36 k-points) on 16 vCPUs (AMD EPYC).", "r²SCAN relaxation in a fixed cell, 2 runs (spin-polarised, cell with vacuum, 7 steps): 7.6 min (48 atoms, 4 k-points) and 37 min (72 atoms, 9 k-points) on 16 vCPUs.", "Together these used 52 vCPU-hours.", "These runs were for 7 cuts of its faces together."]}}